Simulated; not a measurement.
{"formula": "Tl3ThSb3Se8", "space_group": "R-3m", "property": "Bader charges", "method": {"name": "r²SCAN+rVV10, with Bader's analysis of the density", "program": "our DFT code", "known_error": "In our tests on over 100 crystals, our DFT code's and VASP's mean charges of an element differed by 0.01 e in the median, and by about 0.3 e at most, in perchlorates, where our DFT code's match a calculation with all the electrons."}, "notes": ["Sites are numbered by element in the order of the structure's list, and are given only where an element's atoms differ by 0.05 e or more.", "A Bader charge is not an oxidation state: in a salt it's usually smaller, and in an alloy it also counts how the atoms share the space.", "Our own script averages the atoms' charges, and gives any maximum of the density on a bond between two like atoms of a non-metal or metalloid to those atoms.", "The values leave out spin–orbit coupling.", "The remaining notes are on the crystal's structure and ground state.", "The ground state's two gaps alone don't show whether spin–orbit coupling has inverted the bands.", "With spin–orbit coupling a gap in r²SCAN+rVV10 is usually too narrow, unless the bands are inverted, so it needn't be nearer the real one than the gap without."], "caution": "The crystal's structure or ground state is in some doubt; see the notes after the results.", "structure": {"cell": {"a": 8.338, "c": 22.558}, "sites": [["Tl", "9d", 0.5, 0, 0.5], ["Th", "3a", 0, 0, 0], ["Sb", "9e", 0.5, 0, 0], ["Se", "6c", 0, 0, 0.2622], ["Se", "18h", 0.1643, 0.8357, 0.5953]], "relaxed_in": "r²SCAN+rVV10", "starting_structure": "a calculated one from the Alexandria database"}, "values": {"mean_charges_e": {"Tl": 0.55, "Th": 2.2, "Sb": 1.04, "Se": -0.87}, "charges_of_unlike_sites_e": {"Se1": -0.78, "Se2": -0.9}, "mean_basin_volumes_Å3": {"Tl": 30.7, "Th": 22.2, "Sb": 22.4, "Se": 33.2}}, "ground_state": {"method": "r²SCAN+rVV10", "program": "our DFT code", "energy_above_hull_meV_per_atom": 33, "magnetic_order": "none"}, "notes_on_the_results": {"notes": ["The remaining notes are on the crystal's structure and ground state.", "In r²SCAN+rVV10, a gap as narrow as this crystal's is often half the real one, or less."]}, "run_times": {"this_property": ["Our DFT code, r²SCAN+rVV10 single point with Bader charges (15 atoms, 108 k-points): 59 s on 4 vCPUs (Intel Xeon)."]}}